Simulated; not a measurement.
{"step": "CH3CCH* → CH3CC* + H*", "face": "γ-TiAl(110)", "about": "Part of a network of reactions for the thermal atomic layer deposition of TiAl on itself. The slab was cut from the crystal at rev-vdW-DF2's lattice (a = 2.808, c = 4.064 Å), and is 8.4 Å thick, with its lowest 57% of atoms held and Al outermost. Its indices are those of the usual four-atom cell, whose a is √2 times that one. In rev-vdW-DF2 it had the lowest surface energy, by only 1 to 3%, of 8 endings of 5 low-index faces that aren't polar, each in its smallest cell, at chemical potentials midway between those of the film's equilibria with its two neighbouring solids. In rev-vdW-DF2's tests of this slab with Cl, CO and an adatom, a finer k-mesh than the energies' moved an energy of adsorption by up to 0.02 eV (1.3%), a wider cell (where the site was the same) by 0.02 eV (1.4%), and more held layers by 0.09 eV (6.0%), where the percentages are of those energies' mean size. The film is taken to be this form of the crystal, though it may grow in another, or be amorphous. The clean slab has no moment in rev-vdW-DF2, but r²SCAN+rVV10 has a magnetic state that is 5 meV an atom lower, which isn't used.", "method": "Plane-wave PAW DFT in our DFT code. rev-vdW-DF2 made the structures and vibrations, from starts that learned potentials proposed, and r²SCAN+rVV10, optB88-vdW and RPBE are single points on those structures. optB88-vdW is close kin to rev-vdW-DF2, so their agreement shows little, and RPBE has no dispersion, so it binds large fragments too weakly. A star marks what is adsorbed. Each fragment is alone in its cell on a clean face, where a film that grows is crowded and rough. Energies are electronic, with no zero-point energy unless they say so. The slab is Al48Ti36, with its lowest 48 atoms held, in a cell of 1.37 nm² by 25 Å, with a dipole correction. Its k-mesh is 2×2 shifted for structures and 3×3 for energies, which are extrapolated from a Gaussian smearing of 0.2 eV. Each energy had a search for lower electronic states. rev-vdW-DF2's also tested for a magnet, and the other methods have spin only where it found one. Wavenumbers are with the slab held still, so by the reduced mass the stretch of a bond to one of its atoms is too low, by up to about half where that atom is much the lighter. Reactants and products are each at their lowest found, and apart, from runs that aren't among those timed here. Free molecules and solids were relaxed in rev-vdW-DF2 too, in cells and meshes of their own, and each method has one cutoff for them and the slab. Atoms count as bonded within 1.22 times the sum of their covalent radii plus 0.1 Å, and hollows of different stacking aren't told apart.", "search": "The learned potential PET-MAD began 18 scans and 40 guesses with the bonds half made, and refined the lowest, which it also tried at 24 other places. Another learned potential climbed from 32 copies of the lowest tops. DFT tried 1 of the lowest paths, and a lower one may exist. Moves between sites and conformers are taken to be faster than the step. One calculator jumped between all these structures, which is the likely cause of any warning on its trajectory's energy.", "known_errors": ["Against 15 barriers of small molecules on Ru, Rh, Ir and NiAl, derived from measurements (three are those of functionals that match molecular beams, one of them RPBE), the mean absolute error was 0.41 eV (46% of the mean size) in rev-vdW-DF2, 0.50 (55%) in r²SCAN+rVV10, 0.35 (39%) in optB88-vdW and 0.16 (18%) in RPBE. On average rev-vdW-DF2 put the 7 from the gas 0.56 eV (77%) too low, the 5 splittings on the surface 0.29 eV (31%) too low and the 3 recombinations 0.28 eV (22%) too high. In rev-vdW-DF2, 29 differences between them of over 0.2 eV (0.87 on average) were 58% off, and 86% had the right sign. So rev-vdW-DF2 missed our pass mark (0.2 eV and 25%, with differences under 50% off and 85% right in sign). RPBE met it. Trends between faces are barely tested. No measured case had a halogen, a precursor or a large ligand, or was on Mo or a silicide.", "A random 162 steps were searched again on PET-MAD alone, about three times as hard and from another seed. In rev-vdW-DF2 its top was over 0.1 eV lower (about 14% of a typical barrier) in 24, and that much higher in 11. Only 10 of the lower ones were converged saddles that lead to the products, and those were at most 0.5 eV lower.", "As a test of the program alone, VASP made r²SCAN+rVV10 single points on the same structures for 1099 steps of smaller fragments without spin. Its barriers differed from our DFT code's by a mean 0.004 eV (0.6% of their mean size), and by at most 0.03."], "outcome": "The top is a saddle that was converged on DFT's forces, with a negative curvature along its mode. DFT relaxations from its two sides gave the structures before and after it. Those could stop at 0.05 eV/Å, so either may be a shelf and no true minimum.", "top_above_the_reactants_eV": {"rev-vdW-DF2": 0.5, "r²SCAN+rVV10": 0.56, "optB88-vdW": 0.54, "RPBE": 0.55, "range": "0.06 eV, 11% of their mean size (0.06 eV without RPBE)"}, "top_above_the_free_molecule_eV": {"rev-vdW-DF2": -1.98, "r²SCAN+rVV10": -2.08, "optB88-vdW": -1.89, "RPBE": -0.96, "range": "1.12 eV, 65% of their mean size (0.19 eV without RPBE)", "signs": "agree"}, "reaction_energy_eV": {"rev-vdW-DF2": -0.33, "r²SCAN+rVV10": -0.36, "optB88-vdW": -0.33, "RPBE": -0.24, "range": "0.12 eV, 38% of their mean size (0.03 eV without RPBE)", "signs": "agree"}, "rates": {"about": "By transition-state theory, at kT/h over the highest in free energy of the top and the two sides, with no tunnelling, diffusion or count of equivalent paths. Where two fragments meet, a constant is per site, and is to be multiplied by both coverages. The adsorbate's atoms vibrate harmonically on a rigid slab, with imaginary modes and those under 50 cm⁻¹ raised to that, which understates the entropy of what is loosely bound.", "°C": [200, 300, 400], "forward": {"rev-vdW-DF2_zero_point_change_to_the_top_eV": -0.15, "rev-vdW-DF2_prefactor_over_the_top_at_300_°C_per_s": "9.4e+12", "log10_rate_constant_per_s": {"rev-vdW-DF2": [9.1, 9.8, 10.3], "r²SCAN+rVV10": [8.5, 9.4, 10.0], "optB88-vdW": [8.8, 9.6, 10.1], "RPBE": [8.6, 9.4, 10.0], "range": [0.6, 0.4, 0.3], "range_without_RPBE": [0.6, 0.4, 0.3]}}, "backward": {"rev-vdW-DF2_zero_point_change_to_the_top_eV": -0.05, "rev-vdW-DF2_prefactor_over_the_top_at_300_°C_per_s": "1.1e+13", "log10_rate_constant_per_s": {"rev-vdW-DF2": [4.6, 6.1, 7.2], "r²SCAN+rVV10": [3.7, 5.4, 6.6], "optB88-vdW": [4.3, 5.8, 7.0], "RPBE": [5.1, 6.5, 7.5], "range": [1.4, 1.1, 0.9], "range_without_RPBE": [0.9, 0.7, 0.6]}}, "from_the_gas": {"about": "Of an ideal gas that is trapped at every collision, and then either leaves or takes this step, on 15 sites a nm².", "collisions_per_site_and_s_at_10_Pa": [13000.0, 12000.0, 11000.0], "log10_chance_per_collision": {"rev-vdW-DF2": [0.0, 0.0, 0.0], "r²SCAN+rVV10": [0.0, 0.0, 0.0], "optB88-vdW": [0.0, 0.0, 0.0], "RPBE": [0.0, 0.0, 0.0], "range": [0.0, 0.0, 0.0], "range_without_RPBE": [0.0, 0.0, 0.0]}}}, "in_rev-vdW-DF2": {"apart": {"CH3CCH*": "C to 2 Al and 2 Ti; C to 2 Al and 1 Ti", "CH3CC*": "C to 2 Al and 2 Ti; C to 2 Al and 1 Ti", "H*": "H to 1 Al and 2 Ti"}, "along_the_path": {"before": {"eV_against_the_top_on_the_structures_mesh": -0.51, "parting_C1–H2_Å": 1.11, "bonded": "C to 2 Al and 2 Ti; C to 2 Al and 1 Ti"}, "top": {"eV_against_the_top_on_the_structures_mesh": 0.0, "parting_C1–H2_Å": 1.58, "bonded": "C to 2 Al and 2 Ti; H to 1 Al and 1 Ti; C to 2 Al and 1 Ti"}, "after": {"eV_against_the_top_on_the_structures_mesh": -0.81, "parting_C1–H2_Å": 2.86, "bonded": "C to 2 Al and 2 Ti; H to 1 Al and 2 Ti; C to 2 Al and 1 Ti"}}, "at_the_top": {"bonds_to_the_slab_Å": {"C1–Ti(s)": [2.08, 2.12], "C1–Al(s)": [2.17, 2.4], "H2–Ti(s)": [1.82], "H2–Al(s)": [1.99], "C3–Al(s)": [2.02, 2.33], "C3–Ti(s)": [2.48]}, "own_bonds_Å": {"C1–C3": 1.41, "C3–C4": 1.52, "C4–H5": 1.1, "C4–H6": 1.11, "C4–H7": 1.1}, "bader_charge_e": -2.71, "bader_charges_e": {"C1": -1.23, "H2": -0.45, "C3": -1.04, "C4": 0.03, "H5": -0.02, "H6": -0.01, "H7": 0.01}, "work_function_eV": {"clean": 4.29, "with_it": 4.08}, "d_band_centre_of_the_bonded_atoms_when_clean_eV": 1.13, "largest_move_of_a_slab_atom_Å": 0.5, "wavenumbers_cm-1": "844i 140 161 178 261 311 370 472 587 673 898 979 1037 1260 1348 1407 1413 1426 2875 2945 2968", "structure_Å": "C1 0.00 0.00 0.29; H2 -0.62 1.45 0.43; C3 -0.79 -0.95 0.97; C4 -0.44 -1.53 2.33; H5 -1.12 -2.33 2.65; H6 0.58 -1.96 2.31; H7 -0.46 -0.75 3.10; Ti(s) 0.10 -1.40 -1.30; Ti(s) 0.09 1.39 -1.25; Al(s) 2.16 0.01 0.09; Al(s) -2.40 0.02 0.23; Al(s) -2.02 2.80 -0.01; Al(s) -1.92 -2.73 -0.04"}}, "notes": ["No barrier was sought between the gas and its adsorbed state."], "run_times": ["a search for a fragment's poses with the learned potential PET-MAD (91 atoms): 516 s on 16 vCPUs (AMD EPYC).", "a search for a step's saddles with the learned potential PET-MAD (91 atoms): 573 s on 16 vCPUs (AMD EPYC).", "rev-vdW-DF2 search for a saddle and its ends in our DFT code, with the learned potential PET-MAD choosing the steps (91 atoms): 978 s on 16 vCPUs (Intel Xeon).", "rev-vdW-DF2 relaxation of a slab in our DFT code (84 atoms): 24 s on 16 vCPUs (AMD EPYC).", "rev-vdW-DF2 single point on a slab in our DFT code, with a search for lower electronic states, 3 runs (84 to 91 atoms): 22 to 273 s each on 16 vCPUs (AMD EPYC).", "r²SCAN+rVV10 single point on a slab in our DFT code, with a search for lower electronic states, 2 runs (84 to 91 atoms): 85 to 141 s each on 16 vCPUs (AMD EPYC).", "optB88-vdW single point on a slab in our DFT code, with a search for lower electronic states, 2 runs (84 to 91 atoms): 35 to 44 s each on 16 vCPUs (AMD EPYC).", "RPBE single point on a slab in our DFT code, with a search for lower electronic states, 2 runs (84 to 91 atoms): 26 to 47 s each on 16 vCPUs (AMD EPYC).", "searches for saddles and their ends with a learned potential, and not DFT (91 atoms): 29 s on one shared H100.", "rev-vdW-DF2 force constants of an adsorbate by finite differences in our DFT code, 2 runs (91 atoms): 315 to 1,603 s each on 16 vCPUs (AMD EPYC, Intel Xeon)."]}